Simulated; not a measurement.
{"formula": "La8Co3Ir2", "space_group": "C2/m", "property": "magnetic ground state among collinear orders", "method": {"name": "r²SCAN", "program": "dft", "known_error": "On metals of V to Ni other than oxides and halides in our tests, it told rightly whether a magnet has a net moment or is an antiferromagnet in 82 of 96, made strong magnets' net moments 14% too large on average, and gave moments to 13 of 22 that have no magnetic order. Its competing phases and elements may have used any of our builds. Put on one zero, their energies agreed within 0.13 meV per atom in nine of ten, but about one magnetic run in fifty ended in another state."}, "notes": ["The values leave out spin–orbit coupling.", "r²SCAN puts the magnetic metals Cr, Fe and Co too low in energy beside many of their compounds, so one that has been made can seem unstable, most of all where that element is among its competing phases."], "structure": {"cell": {"a": 13.07, "b": 8.446, "c": 6.908, "beta": 90.9}, "sites": [["La", "4i", 0.1073, 0, 0.6776], ["La", "4i", 0.3912, 0, 0.3417], ["La", "8j", 0.1307, 0.2446, 0.167], ["Co", "2a", 0, 0, 0], ["Co", "4h", 0, 0.2665, 0.5], ["Ir", "4i", 0.2546, 0, 0.0067]], "relaxed_in": "r²SCAN", "starting_structure": "a calculated one from the Alexandria database"}, "values": {"magnetic_order": "none", "kind_of_order_is_decided_in_this_method": true, "net_moment_μB_per_formula_unit": 0.0}, "ground_state": {"method": "r²SCAN", "program": "dft", "energy_above_hull_meV_per_atom": 131}, "notes_on_the_results": {"notes": ["No lower state came from starting with parallel or opposed spins."]}}